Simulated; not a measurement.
{"formula": "La3P2O", "space_group": "Pnma", "property": "orbital make-up of the electronic states", "method": {"name": "r²SCAN, with Löwdin's projections of the states", "program": "our DFT code", "known_error": "In our tests on 61 crystals, our DFT code and VASP agreed within 0.05 eV on a centre and 1 point on a share nine times in ten, but another choice of orbitals often changes a share by 10 to 60% of itself, and typically moves a centre by 0.1 eV, or by 0.3 for an early metal's d and 0.7 for a metal's p."}, "notes": ["Our DFT code projects the states on free atoms' orbitals, made orthogonal by Löwdin's method, and our own script averages over energy, so counts and shares are approximate.", "A shell's centre is the mean energy of the middle 80% of its filled states, over all its element's atoms, and its marks are the means around their 10% and 90% points. Its count includes its share of the bonds, so a formally empty shell has one too.", "What a shell has below the lowest energy that is counted, as in the 2s bands of N, O and F, is left out, so its count can be short.", "Energies are from the Fermi level, and states are counted down to −12 eV. A shell may have gaps between its marks, so its centre is a mean and needn't be a level. Weight in a distant band can pull a mark far out, and the centre too.", "Densities of states are of both spins, and are converged to about 5%, except beside narrow peaks and in dips. Those at the Fermi level are averaged over about 0.1 eV, so beside a steep edge they take in its tail.", "The rest of the states lies in shells that aren't named, such as most elements' outer s, or in no orbital, as between the atoms. Most metals' empty p shells aren't projected on, so their neighbours' counts and shares take in part of that weight.", "The d shell of La is wide enough to take in part of the neighbours' states, so its weight in the filled states and at the Fermi level can be too high.", "The f shell of La is empty in the free atom, so its count is mixed in from other states, and its weight in the filled states and at the Fermi level depends much on the projection."], "structure": {"cell": {"a": 11.718, "b": 4.183, "c": 12.23}, "sites": [["La", "4c", 0.0635, 0.25, 0.1345], ["La", "4c", 0.2275, 0.25, 0.8063], ["La", "4c", 0.3753, 0.25, 0.0672], ["P", "4c", 0.3205, 0.25, 0.4902], ["P", "4c", 0.496, 0.25, 0.8123], ["O", "4c", 0.2479, 0.25, 0.2111]], "relaxed_in": "r²SCAN", "starting_structure": "a calculated one from the Alexandria database"}, "values": {"filled_shells": {"La 5d": {"electrons_per_atom": 1.7, "centre_eV": -3.23, "lower_mark_eV": -7.9, "upper_mark_eV": -0.4}, "La 4f": {"electrons_per_atom": 0.2, "centre_eV": -2.87, "lower_mark_eV": -5.8, "upper_mark_eV": -0.7}, "P 3p": {"electrons_per_atom": 3.9, "centre_eV": -2.56, "lower_mark_eV": -3.4, "upper_mark_eV": -1.9}, "O 2p": {"electrons_per_atom": 4.6, "centre_eV": -5.11, "lower_mark_eV": -5.5, "upper_mark_eV": -4.1}}, "states_at_the_fermi_level_per_eV_per_atom": 0.76, "mean_states_per_eV_per_atom_in_ranges_from_the_fermi_level": {"−1.5 to 0 eV": 0.12, "−0.3 to 0 eV": 0.5, "0 to 0.3 eV": 0.59, "0 to 1.5 eV": 0.7}, "shares_at_the_fermi_level_percent": {"La 5d": 80, "La 4f": 8, "P 3p": 4, "O 2p": 2, "the rest": 5}, "states_at_the_fermi_level_per_eV_per_atom_of_its_element": {"La 5d": 1.22, "La 4f": 0.12, "P 3p": 0.098, "O 2p": 0.1}}, "ground_state": {"method": "r²SCAN", "program": "our DFT code", "energy_above_hull_meV_per_atom": 53, "magnetic_order": "none"}, "notes_on_the_results": {"notes": ["Within 1.5 eV of the Fermi level the density of states, per eV and atom and averaged over about 0.1 eV, is highest (1.28) at the upper end of that range. Unaveraged, it is under 0.002, as in a gap or a very light band, from about −1.27 to −0.67 eV."]}, "run_times": {"this_property": ["Our DFT code, r²SCAN single point with density of states (24 atoms, 81 k-points, 576-point k-mesh for the density of states): 68 s on 16 vCPUs (AMD EPYC)."]}}